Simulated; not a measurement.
{"formula": "C7H7IN2O3", "space_group": "P-1", "property": "relaxed structure and formation energy", "method": {"name": "r²SCAN+rVV10", "program": "dft", "known_error": "On molecular and organic crystals with hydrogen in our tests, none with a Hubbard U, it put 14 formation energies 0.1 eV per atom below their measured enthalpies, and made volumes 5% too small, on average. Its competing phases and elements may have used any of our builds. Put on one zero, their energies agreed within 0.13 meV per atom in nine of ten, but about one magnetic run in fifty ended in another state."}, "notes": ["The values with spin–orbit coupling rest on a further run, with no atom moved. All the others leave it out.", "The hull is built from a list of measured and predicted phases of these elements, in the same method. Most of those were relaxed by a learned potential and then loosely by DFT, which in a few left the potential's cell as it was.", "The formation energy leaves out zero-point energy, which matters with so much hydrogen, and in our tests those of compounds rich in N–H bonds lay 0.06 to 0.19 eV per atom below their measured enthalpies.", "The cohesive energy is relative to free atoms, and not to free molecules.", "An organic compound can lie far above the hull and still keep, since its bonds change only over high barriers.", "The groups are judged by their atoms' distances, and leave out bonds to metals.", "A label such as C1 counts that element's sites, in the structure's order.", "The formation energy is relative to graphite, H₂ molecules, O₂ molecules, N₂ molecules and solid I₂.", "Our list of phases has no other structure of this formula, so none was compared."], "caution": "Some of these results are doubtful; see the notes after them.", "structure": {"cell": {"a": 8.061, "b": 7.979, "c": 8.198, "alpha": 111.59, "beta": 114.09, "gamma": 94.13}, "sites": [["C", "2i", 0.0151, 0.4958, 0.2709], ["C", "2i", 0.0446, 0.3413, 0.7029], ["C", "2i", 0.0757, 0.6657, 0.9104], ["C", "2i", 0.1965, 0.3388, 0.8601], ["C", "2i", 0.225, 0.6602, 0.0668], ["C", "2i", 0.2768, 0.9761, 0.2845], ["C", "2i", 0.2914, 0.4957, 0.0466], ["H", "2i", 0.0285, 0.7797, 0.4392], ["H", "2i", 0.024, 0.7887, 0.9242], ["H", "2i", 0.131, 0.9642, 0.2573], ["H", "2i", 0.3009, 0.0304, 0.1893], ["H", "2i", 0.3711, 0.0686, 0.4395], ["H", "2i", 0.4958, 0.3912, 0.201], ["H", "2i", 0.5036, 0.6169, 0.3323], ["O", "2i", 0.2225, 0.347, 0.411], ["O", "2i", 0.2652, 0.643, 0.5857], ["O", "2i", 0.3208, 0.8004, 0.2521], ["N", "2i", 0.1757, 0.4952, 0.431], ["N", "2i", 0.4361, 0.4988, 0.2046], ["I", "2i", 0.2837, 0.0917, 0.8221]], "relaxed_in": "r²SCAN+rVV10", "before_relaxation": {"source": "a measured one from the Crystallography Open Database", "space_group": "P-1", "cell": {"a": 8.067, "b": 8.074, "c": 8.621, "alpha": 112.62, "beta": 115.06, "gamma": 93.81}, "sites": [["C", "2i", 0.0038, 0.4954, 0.2597], ["C", "2i", 0.052, 0.3429, 0.7144], ["C", "2i", 0.0847, 0.6653, 0.9176], ["C", "2i", 0.2011, 0.3393, 0.8707], ["C", "2i", 0.2314, 0.6583, 0.0718], ["C", "2i", 0.2841, 0.976, 0.2853], ["C", "2i", 0.2944, 0.4952, 0.0524], ["H", "2i", 0.0103, 0.764, 0.4079], ["H", "2i", 0.045, 0.7759, 0.9314], ["H", "2i", 0.1497, 0.9595, 0.2513], ["H", "2i", 0.3086, 0.0217, 0.2048], ["H", "2i", 0.3639, 0.0667, 0.4211], ["H", "2i", 0.4775, 0.3986, 0.2043], ["H", "2i", 0.4906, 0.6011, 0.3217], ["O", "2i", 0.2049, 0.3445, 0.4016], ["O", "2i", 0.2476, 0.6384, 0.5752], ["O", "2i", 0.3279, 0.8013, 0.2542], ["N", "2i", 0.1613, 0.4922, 0.4212], ["N", "2i", 0.4376, 0.4987, 0.2114], ["I", "2i", 0.2837, 0.0916, 0.8322]]}}, "values": {"formation_energy_eV_per_atom": -0.154, "energy_above_hull_meV_per_atom": 412, "cohesive_energy_eV_per_atom": 4.65, "band_gap_eV": 1.71, "gap_is_direct": false, "least_direct_gap_eV": 1.73, "density_g_per_cm3": 2.26, "volume_Å3_per_atom": 10.8, "magnetic_order": "none", "formation_energy_with_spin_orbit_eV_per_atom": -0.153, "band_gap_with_spin_orbit_eV": 1.71, "least_direct_gap_with_spin_orbit_eV": 1.72, "covalent_groups_of_non_metals_per_formula_unit": {"C7H7IN2O3": 1}, "dimensions_of_bonding": 0, "is_polar": false, "nearest_neighbours_Å": {"H–N": 1.01, "C–H": 1.08, "O–N": 1.24, "C–N": 1.33, "C–O": 1.35, "C–C": 1.37, "C–I": 2.1}, "neighbours": {"C1 and C7": "2 C at 1.39 to 1.43 Å and 1 N at 1.33 to 1.42 Å", "C2 and C3": "1 H at 1.08 Å and 2 C at 1.37 to 1.40 Å (C–C–C 119°)", "C4": "2 C at 1.38 and 1.41 Å (122° apart) and 1 I at 2.10 Å", "C5": "1 O at 1.35 Å and 2 C at 1.37 and 1.43 Å", "C6": "3 H at 1.09 Å and 1 O at 1.43 Å", "H1, H2, H3, H4 and H5": "1 C at 1.08 to 1.09 Å", "H6 and H7": "1 N at 1.01 Å, facing 1 O at 2.13 to 2.25 Å (N–H···O 124 to 133°)", "O1 and O2": "1 N at 1.24 Å", "O3": "2 C at 1.35 and 1.43 Å (118° apart)", "N1": "2 O at 1.24 Å (122° apart) and 1 C at 1.42 Å", "N2": "2 H at 1.01 Å (115° apart) and 1 C at 1.33 Å", "I": "1 C at 2.10 Å"}, "lowest_mixture_of_other_formulas": [{"formula": "NH4I", "space_group": "P4/nmm", "share_of_atoms": 0.3, "formation_energy_eV_per_atom": -0.499, "structure_is_from": "the Materials Project"}, {"formula": "C", "share_of_atoms": 0.275}, {"formula": "NH4HCO3", "space_group": "Pccn", "share_of_atoms": 0.25, "formation_energy_eV_per_atom": -0.965, "structure_is_from": "the Materials Project"}, {"formula": "C3H3O3N3", "space_group": "C2/c", "share_of_atoms": 0.1, "formation_energy_eV_per_atom": -0.711, "structure_is_from": "the Materials Project"}, {"formula": "CO2", "space_group": "Pa-3", "share_of_atoms": 0.075, "formation_energy_eV_per_atom": -1.384, "structure_is_from": "the Materials Project"}], "energy_above_that_mixture_meV_per_atom": 412}, "measured": ["Measured at 120 K: a = 8.067 Å, b = 8.074 Å, c = 8.621 Å, α = 112.62°, β = 115.06° and γ = 93.81° (Garden et al., Acta Crystallographica C, 2005; COD 2014744). The relaxed volume is 4.3% smaller. In the measured cell, the relaxed fractional coordinates put every atom but H within 0.13 Å of its measured place, and every H within 0.22 Å. A measured place of H is often rough, above all where it was found with X-rays, which hardly see H and put it too near the atom that it is bonded to.", "Measured: volume 11.29 Å³/atom (120 K, diffraction)."], "notes_on_the_results": {"notes": ["DFT reaches this structure both by itself and after a learned potential has taken the relaxation's first steps. No distortion of lower symmetry was looked for, except any that an order of spins or orbitals brings, so the crystal may be unstable against one.", "The strongest bonds, judged by their lengths, form separate C₇H₇O₃N₂I groups, and the shortest contact between those is H–O at 2.13 Å. Between atoms other than H it is C–O at 2.89 Å.", "No moments survive from a start with parallel spins.", "The band gap is indirect, from the zone-boundary point k = (0, 0.5, 0) to Γ. The least direct gap lies at the zone-boundary point k = (0, 0.5, 0). Here k is in the reciprocal axes of the conventional cell.", "In our tests on crystals of molecules, so narrow a gap in r²SCAN+rVV10 was typically 25 to 40% narrower than HSE06's, which may itself be too narrow."]}, "run_times": {"relaxation_and_ground_state": ["The learned potential PET-MAD, first guess at the structure, which DFT may not use (40 atoms): 20 s on 4 vCPUs (Intel Xeon).", "r²SCAN+rVV10 single point, 3 runs (40 atoms, 3×3×3 k-mesh): from 8 s to 11 s (spin-polarised) on 16 vCPUs (AMD EPYC), summing to 29 s.", "r²SCAN+rVV10 relaxation, 5 runs (40 atoms): from 8 s (3×3×3 k-mesh, 2 steps) to 42 s (3×3×3 k-mesh, 16 steps) on 16 vCPUs (AMD EPYC), summing to 1.7 min.", "r²SCAN+rVV10 single point with band energies, 2 runs (40 atoms, 3×3×3 k-mesh): 6 s (bands at 14 k-points) and 21 s (bands at 125 k-points) on 16 vCPUs (AMD EPYC).", "r²SCAN+rVV10+SOC single point with band energies (40 atoms, 3×3×3 k-mesh, bands at 14 k-points): 22 s on 16 vCPUs (AMD EPYC).", "Together these used 49 vCPU-minutes."]}}